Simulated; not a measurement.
{"title": "Selective deposition: binding and first reactions of Ru(EtCp)(dmpd) [(2,4-dimethylpentadienyl)(ethylcyclopentadienyl)ruthenium] on amorphous TiO₂ with 4.1 OH per nm²", "notation": "A star marks what is bound to the surface. EtCp is ethylcyclopentadienyl and dmpd is 2,4-dimethylpentadienyl.", "series": [{"series": "Selective deposition: Ru(EtCp)(dmpd) [(2,4-dimethylpentadienyl)(ethylcyclopentadienyl)ruthenium] on each surface", "what_changes": "the surface"}, {"series": "Selective deposition: each precursor on amorphous TiO₂ with 4.1 OH per nm²", "what_changes": "the precursor"}], "method": {"slab": "The slab is a free film of fixed area, which a learned potential quenched from the melt and r²SCAN+rVV10 relaxed. Its lower part is held, and its back is bare. r²SCAN+rVV10 chose the places of three split water molecules on top, and found none of the potential's annealed forms lower. For this record DFT relaxed all but the 47 held atoms of the slab's 117 (Ti₃₆H₆O₇₅), in a periodic cell of 13.00 by 13.00 Å at 120° (1.46 nm²) that is 32.5 Å high.", "dft": "Plane-wave PAW DFT, with a cutoff of 540 eV (around which the plane waves fade out), the Γ point alone, Gaussian smearing of 0.01 eV and a dipole correction. Each gas is one molecule in a box, at the same cutoff. Structures were converged on r²SCAN+rVV10's own forces, to 0.03 eV/Å unless a doubt says otherwise, by our optimiser, in which a learned potential only chooses the next point. Each energy is then a single point with a search for lower electronic states, magnetic ones included. The values in HSE06-D3(BJ), optB88-vdW and rev-vdW-DF2 are such single points on r²SCAN+rVV10's structures, and not those methods' own minima or saddles. ωB97M-V was run only where r²SCAN+rVV10 gives the slab a gap of over 1.2 eV in all the states concerned.", "search_for_poses": "Poses of the whole molecule were proposed by the learned potential PET-MAD-S 1.6.0 and another learned potential, from 240 starts and by brief heating. DFT relaxed 7 of the lowest. The bound state is the lowest that stayed whole, of those and of the reactions' own starts, and a lower one may exist.", "search_for_reactions": "The sorts of reaction were chosen by rule, from the molecule's groups and the face's sites. Each was searched with the potential PET-MAD (PET-MAD-S 1.6, learned from r²SCAN without spin), with D3(BJ) added, from many docked starts at a few sites of each kind and from the lowest poses, by climbing from half-made bonds and by driving them. A second search with a learned potential proposed further paths. DFT followed the likeliest paths of the likeliest sorts, going by their tops and by how firmly their products are held. A product is its own path's, and a lower one may lie at another site. A saddle has a negative curvature in DFT, and was followed down on both sides. No barrier was searched for between the gas, the bound state and a path's own start. A lower path, or another reaction altogether, may exist.", "warnings": "The optimiser's points go through the program's interface for dynamics, which can warn of a trajectory's energy whenever the search jumps to an unrelated structure. A real change of electronic state at a given structure shows against its single point, and is then listed as a doubt.", "states": "All of these are r²SCAN+rVV10's, unless a key names another method. An atom's number is its place in the cell, and a bonded neighbour is any atom within about 1.3 times the sum of the covalent radii, which at a saddle can be a mere contact. Energies count from the surface before the step, with any arriving gas far away. An imaginary wavenumber is from DFT's curvature along a direction that the optimiser's model gave, so its size is a lower limit. A slab's gap and edges are those of the whole thin slab at its k-points, surface states and underside included, so they aren't the material's own. Where a molecule has no bound empty level, its LUMO is a state of its box. The dipole is the whole cell's, and is positive where its positive end is on top. Lists of vibrations hold the other atoms still, and so can give a smaller imaginary one. Positions are those of the molecule and the atoms that hold it, with the vacuum along +z."}, "known_errors": ["This method's transition states missed our check against measurements: r²SCAN+rVV10 put 18 of 19, mostly of small molecules on silicon and metals, lower against the gas than experiments do, and was off by 0.38 eV on average (76% of their mean size, or 3.7 decades in a rate at 250 °C), and rev-vdW-DF2 by 0.30 eV (59%). A second check judged r²SCAN+rVV10's mean errors by pass marks that we fixed beforehand. Its measurements are mostly of small molecules, and its desorptions mostly of weakly bound ones, near 200 K. The 55 free-energy barriers to desorption from metals were 22% off, mostly too high, which passes, but is no better than guessing one value for all (rev-vdW-DF2 was 30% off, mostly too low, and misses). Without Au and Ag r²SCAN+rVV10's error is 32%, which would miss. The 31 on bare oxides and graphite were 18% off, which passes (rev-vdW-DF2 was 29% off, and misses). The 20 prefactors of desorption were 1.5 decades off, mostly too high, which only just passes, but is no better than guessing one value for all. The 16 free-energy barriers to a first reaction on metals were 26% off, mostly too low, which misses (rev-vdW-DF2 was 26% off, mostly too low, and misses). The 14 free-energy barriers to a layer's decomposition on metals were 51% off, mostly too high, which misses, and is no better than guessing one value for all (rev-vdW-DF2 was 50% off, and misses). The worst was four times too high, in a perfect layer that left its fragments no free site, and 3 more layers gave no value. The 10 chances that a precursor reacts at a collision were 4.2 decades off, too high in 8, which misses, and is no better than guessing one value for all (rev-vdW-DF2 was 4.0 decades off, too high in 8, and misses). About half of those references are our estimates from the dose that saturates a face, whereas the calculation is for its best site. The 12 chances that H₂ or CH₄ reacts at a collision with a metal were 1.6 decades off, too high in 12, which passes (rev-vdW-DF2 was 1.0 decades off, too high in 10, and passes). The 43 full layers' densities were 27% off, which misses. On metals the outcome was right for 42 of 43 molecules that react on heating, and 18 of 27 that leave whole, which misses. Another 5 of its slowest cases hadn't ended. No rate was checked for a precursor of Mo, Ru or Hf, on a native oxide, or for any precursor on a layer.", "In r²SCAN+rVV10, 39 bound states moved by 0.02 eV on average (1% of the binding), and by 0.2 eV at most. The tops of 34 fastest reactions moved by 0.11 eV (11% of the barrier): four were lower by 0.1 to 0.5 eV, and three were higher, the worst by 0.8 and 1.2 eV. Once a slower reaction's top fell by 0.5 eV, which made it the fastest. Both searches share their potentials and their rules for sites, so they can miss the same path.", "Outside the rates, energies are electronic ones, extrapolated to no smearing, with no zero-point, thermal or entropy terms and no spin–orbit coupling. They hold for this slab and coverage, and the slab's size wasn't varied for this case.", "The face is one ideal slab, without steps, defects or impurities other than any that its description names, and it carries one such molecule in each cell.", "These are calculated steps on ideal slabs, and no forecast of whether or where a film grows, even where the methods agree. A rule that we built on such steps called 22 of 50 published cases of selective deposition rightly (44%), where always saying “no selectivity” gets 25."], "binding": {"value": {"quantity": "adsorption energy, which is negative where it binds. With its sign turned it's the barrier to desorption, if none lies in the way of adsorption", "eV": {"r²SCAN+rVV10": -1.42, "HSE06-D3(BJ)": -1.7, "optB88-vdW": -1.67, "rev-vdW-DF2": -1.27}, "agreement": "The slab's 4 methods with dispersion agree on the sign, and span 0.43 eV, or 30% of r²SCAN+rVV10's value."}, "relaxed_poses_above_the_lowest_in_r²SCAN+rVV10_eV": "0.00, 0.02, 0.02, 0.06, 0.06, 0.17, 0.17. These are the relaxations' own energies, before any search for a lower magnetic state.", "shortest_distances_Å": {"its Ru to the face's H": 2.54}, "states": {"the surface alone": {"bonded_neighbours_Å": {"H111": "O81 0.97"}, "bader_charges_e": {"H111": 0.61}, "gap_eV": {"r²SCAN+rVV10": 3.22, "HSE06-D3(BJ)": 4.4}, "band_edges_from_the_vacuum_eV": {"r²SCAN+rVV10": {"highest_filled": -7.81, "lowest_empty": -4.6}, "HSE06-D3(BJ)": {"highest_filled": -8.55, "lowest_empty": -4.15}}, "dipole_e_Å": 0.3}, "the free molecule": {"bonded_neighbours_Å": {"Ru118": "10 C at 2.15 to 2.25"}, "bader_charges_e": {"Ru118": 0.73, "C135": -0.11}, "homo_lumo_gap_eV": {"r²SCAN+rVV10": 3.93, "HSE06-D3(BJ)": 4.75}}, "the bound molecule": {"bonded_neighbours_Å": {"H111": "O81 1.00", "Ru118": "10 C at 2.16 to 2.22"}, "bader_charges_e": {"H111": 0.61, "Ru118": 0.7, "C135": -0.16, "sum over the atoms from the gas": 0.1}, "gap_eV": {"r²SCAN+rVV10": 0.94, "HSE06-D3(BJ)": 1.97}, "dipole_e_Å": 0.77}}, "vibrations": {"method": "r²SCAN+rVV10, harmonic, with imaginary wavenumbers written as negative", "moving_atoms": "C14H20Ru", "zero_point_energy_less_the_reactants_eV": 0.04, "wavenumbers_per_cm": [3229, 3224, 3209, 3206, 3204, 3176, 3126, 3110, 3103, 3096, 3092, 3091, 3078, 3078, 3075, 3070, 3028, 3013, 3008, 3004, 1525, 1506, 1501, 1489, 1488, 1487, 1484, 1478, 1474, 1464, 1458, 1427, 1406, 1402, 1393, 1389, 1387, 1382, 1375, 1333, 1299, 1290, 1250, 1233, 1205, 1082, 1080, 1074, 1065, 1056, 1048, 1042, 1036, 1036, 1008, 1000, 983, 981, 939, 936, 917, 908, 885, 877, 875, 848, 838, 834, 820, 803, 784, 679, 619, 611, 602, 564, 540, 468, 448, 446, 439, 423, 398, 375, 344, 328, 309, 250, 235, 228, 216, 211, 199, 190, 153, 132, 102, 94, 62, 56, 50, 45, 37, 30, 28]}, "positions_Å": "O81 5.81 11.16 15.67; H111 6.58 11.27 16.28; Ru118 7.95 11.93 18.32; C119 6.48 13.50 17.80; C120 7.73 14.13 18.11; C121 8.50 15.03 17.20; C122 7.84 16.40 17.02; C123 8.03 13.81 19.48; C124 6.98 13.00 20.00; C125 6.02 12.81 18.96; H126 5.95 13.58 16.87; H127 9.52 15.16 17.58; H128 8.60 14.55 16.23; H129 7.79 16.94 17.96; H130 6.82 16.29 16.63; H131 8.41 17.01 16.31; H132 8.91 14.15 20.02; H133 6.92 12.60 21.00; H134 5.11 12.24 19.04; C135 8.85 11.25 16.44; C136 9.86 11.46 17.43; C137 10.98 12.43 17.20; C138 9.78 10.81 18.70; C139 8.65 10.10 19.22; C140 8.62 9.81 20.70; C141 7.51 9.80 18.41; H142 8.90 11.94 15.60; H143 8.55 10.24 16.17; H144 10.69 13.18 16.45; H145 11.85 11.90 16.82; H146 11.28 12.95 18.11; H147 10.54 11.09 19.43; H148 9.22 10.53 21.27; H149 9.02 8.81 20.89; H150 7.60 9.83 21.07; H151 7.62 9.32 17.45; H152 6.63 9.47 18.96"}, "reactions": [{"sort": "exchange of its dmpd with the face's O–H", "equation": "O–H* + Ru(EtCp)(dmpd) → O–Ru(EtCp)* + Hdmpd", "reacting_bonds": {"where_the_path's_search_began": "at an OH bonded to one Ti, with that group's own hydrogen", "bonds_to_form": ["H116–C135", "Ru118–O115"], "bonds_to_break": ["O115–H116"], "bonds_free_to_break_or_stay": ["Ru118–C135", "Ru118–C136", "Ru118–C138", "Ru118–C139", "Ru118–C141"]}, "outcome": "Two saddles were found on the path. The product has a lower form, which DFT relaxed from another start, and the way to it wasn't calculated.", "doubts": ["Its rate, and any one energy for its whole equation, let the by-product leave as the product takes its settled form, which has more bonds to the face. No barrier to that was searched for, so the rate is an upper limit.", "Some of these results are doubtful; see the notes after them."], "values": [{"quantity": "barrier, from the bound molecule to the highest saddle", "eV": {"r²SCAN+rVV10": 0.79, "HSE06-D3(BJ)": 0.95, "optB88-vdW": 0.75, "rev-vdW-DF2": 0.81}, "agreement": "The slab's 4 methods with dispersion span 0.20 eV, or 25% of r²SCAN+rVV10's value."}, {"quantity": "energy of the highest saddle, from the reactants apart", "eV": {"r²SCAN+rVV10": -0.63, "HSE06-D3(BJ)": -0.75, "optB88-vdW": -0.92, "rev-vdW-DF2": -0.46}, "agreement": "The slab's 4 methods with dispersion agree on the sign, and span 0.46 eV, or 73% of r²SCAN+rVV10's value."}, {"quantity": "reaction energy with all the products on the surface, from the reactants apart", "eV": {"r²SCAN+rVV10": -1.35, "HSE06-D3(BJ)": -1.39, "optB88-vdW": -1.62, "rev-vdW-DF2": -1.16}, "agreement": "The slab's 4 methods with dispersion agree on the sign, and span 0.46 eV, or 34% of r²SCAN+rVV10's value."}, {"quantity": "reaction energy with the by-product in the gas, from the reactants apart"}, {"quantity": "the same, with the product in its settled form"}, {"quantity": "desorption energy of the by-product, which includes the surface's relaxation afterwards, with no barrier searched for", "eV": {"r²SCAN+rVV10": 1.94, "HSE06-D3(BJ)": 1.85, "optB88-vdW": 1.92, "rev-vdW-DF2": 1.78}, "agreement": "The slab's 4 methods with dispersion agree on the sign, and span 0.16 eV, or 8% of r²SCAN+rVV10's value."}], "states": [{"state": "the path's start", "is": "a minimum", "energy_eV": -1.41, "lengths_Å": {"H116–C135": 2.26, "Ru118–O115": 3.31, "O115–H116": 0.99, "Ru118–C135": 2.18, "Ru118–C136": 2.16, "Ru118–C138": 2.17, "Ru118–C139": 2.15, "Ru118–C141": 2.18}, "bonded_neighbours_Å": {"O115": "H116 0.99, Ti100 1.77", "H116": "O115 0.99", "Ru118": "10 C at 2.15 to 2.23", "C136": "C135 1.42, C138 1.43, C137 1.50, Ru118 2.16", "C139": "C141 1.43, C138 1.44, C140 1.50, Ru118 2.15"}, "bader_charges_e": {"O115": -1.15, "H116": 0.59, "Ru118": 0.7, "C135": -0.13, "C136": -0.07, "C138": -0.17, "C139": -0.09, "C141": -0.13, "sum over the atoms from the gas": 0.14}, "gap_eV": {"r²SCAN+rVV10": 0.98, "HSE06-D3(BJ)": 2.02}, "dipole_e_Å": 0.77}, {"state": "saddle 1", "is": "a saddle", "energy_eV": -0.79, "lengths_Å": {"H116–C135": 1.38, "Ru118–O115": 3.1, "O115–H116": 1.45, "Ru118–C135": 2.24, "Ru118–C136": 2.15, "Ru118–C138": 2.19, "Ru118–C139": 2.19, "Ru118–C141": 2.18}, "angles_deg": {"O115–H116–C135": 140, "Ru118–C135–H116": 58, "H116–O115–Ru118": 25, "C135–Ru118–O115": 57, "C136–Ru118–O115": 95, "C138–Ru118–O115": 120, "C139–Ru118–O115": 111, "C141–Ru118–O115": 76}, "imaginary_wavenumber_per_cm": 895, "bonded_neighbours_Å": {"O115": "Ti100 1.69", "H116": "C135 1.38, Ru118 1.90", "Ru118": "H116 1.90, 10 C at 2.15 to 2.24", "C136": "C138 1.42, C135 1.45, C137 1.50, Ru118 2.15", "C139": "C141 1.42, C138 1.43, C140 1.50, Ru118 2.19"}, "bader_charges_e": {"O115": -1.01, "H116": 0.29, "Ru118": 0.78, "C135": -0.17, "C136": -0.08, "C138": -0.13, "C139": -0.06, "C141": -0.12}, "gap_eV": {"r²SCAN+rVV10": 1.9, "HSE06-D3(BJ)": 2.99}, "dipole_e_Å": 1.18}, {"state": "intermediate 1", "is": "a minimum", "energy_eV": -0.88, "lengths_Å": {"H116–C135": 1.2, "Ru118–O115": 3.33, "O115–H116": 1.96, "Ru118–C135": 2.31, "Ru118–C136": 2.16, "Ru118–C138": 2.2, "Ru118–C139": 2.2, "Ru118–C141": 2.19}, "other_bonds_since_the_reactants": "H116–Ru118 formed"}, {"state": "saddle 2", "is": "a saddle", "energy_eV": -0.63, "lengths_Å": {"H116–C135": 1.11, "Ru118–O115": 2.77, "O115–H116": 1.97, "Ru118–C135": 2.71, "Ru118–C136": 2.19, "Ru118–C138": 2.18, "Ru118–C139": 2.22, "Ru118–C141": 2.18}, "angles_deg": {"O115–H116–C135": 165, "Ru118–C135–H116": 62, "H116–O115–Ru118": 58, "C135–Ru118–O115": 68, "C136–Ru118–O115": 101, "C138–Ru118–O115": 124, "C139–Ru118–O115": 111, "C141–Ru118–O115": 76}, "imaginary_wavenumber_per_cm": 101, "bonded_neighbours_Å": {"O115": "Ti100 1.67", "H116": "C135 1.11", "Ru118": "9 C at 2.12 to 2.24", "C136": "C138 1.41, C135 1.50, C137 1.50, Ru118 2.19", "C139": "C141 1.41, C138 1.43, C140 1.50, Ru118 2.22"}, "bader_charges_e": {"O115": -1.01, "H116": 0.09, "Ru118": 0.84, "C135": -0.04, "C136": -0.09, "C138": -0.11, "C139": -0.06, "C141": -0.15}, "gap_eV": {"r²SCAN+rVV10": 1.67, "HSE06-D3(BJ)": 2.82}, "dipole_e_Å": 1.32}, {"state": "the path's end", "is": "a minimum", "energy_eV": -1.35, "lengths_Å": {"Ru118–O115": 2.09, "O115–H116": 2.59, "Ru118–C135": 3.14, "Ru118–C136": 2.22, "Ru118–C138": 2.16, "Ru118–C139": 2.22, "Ru118–C141": 2.19}, "bonded_neighbours_Å": {"O115": "Ti100 1.70, Ru118 2.09", "H116": "C135 1.09", "Ru118": "O115 2.09, 9 C at 2.16 to 2.26", "C136": "C138 1.42, C135 1.50, C137 1.51, Ru118 2.22", "C139": "C141 1.41, C138 1.43, C140 1.50, Ru118 2.22"}, "bader_charges_e": {"O115": -1.01, "H116": 0.02, "Ru118": 0.94, "C135": 0.06, "C136": -0.05, "C138": -0.12, "C139": -0.07, "C141": -0.14}, "gap_eV": {"r²SCAN+rVV10": 1.23, "HSE06-D3(BJ)": 2.28}, "dipole_e_Å": 1.08}, {"state": "the surface after the step", "is": "a minimum", "lengths_Å": {"Ru118–O115": 1.98}, "bonded_neighbours_Å": {"O115": "Ti100 1.72, Ru118 1.98", "Ru118": "O115 1.98, O102 2.27, C120 2.08, C119 2.09, C125 2.09, C123 2.13, C124 2.15"}, "bader_charges_e": {"O115": -1.04, "Ru118": 0.86}, "gap_eV": {"r²SCAN+rVV10": 0.74, "HSE06-D3(BJ)": 1.83}, "band_edges_from_the_vacuum_eV": {"r²SCAN+rVV10": {"highest_filled": -4.94, "lowest_empty": -4.2}, "HSE06-D3(BJ)": {"highest_filled": -5.62, "lowest_empty": -3.79}}, "dipole_e_Å": 0.63, "other_bonds_since_the_reactants": "O102–Ru118 formed"}, {"state": "the leaving gas", "is": "a molecule of C₇H₁₂", "bonded_neighbours_Å": {"H116": "C135 1.09", "C136": "C138 1.34, C137 1.50, C135 1.50", "C139": "C141 1.34, C138 1.46, C140 1.50", "C141": "H152 1.08, H151 1.08, C139 1.34"}, "bader_charges_e": {"H116": -0.01, "C135": 0.04, "C136": -0.01, "C138": -0.04, "C139": -0.01, "C141": -0.05}, "homo_lumo_gap_eV": {"r²SCAN+rVV10": 4.32, "HSE06-D3(BJ)": 5.12}}, {"state": "the settled product", "bonded_neighbours_Å": {"O115": "Ti100 1.88, Ti28 1.94, Ru118 2.14", "Ru118": "C125 2.11, C119 2.12, C124 2.12, C123 2.13, C120 2.15, O115 2.14, O11 2.21, O102 2.22"}, "bader_charges_e": {"O115": -1.12, "Ru118": 0.9}, "gap_eV": {"r²SCAN+rVV10": 1.13, "HSE06-D3(BJ)": 2.15}, "dipole_e_Å": 0.66}], "vibrations_at_its_top": {"method": "r²SCAN+rVV10, harmonic, with imaginary wavenumbers written as negative", "moving_atoms": "C14H21ORu", "zero_point_energy_less_the_reactants_eV": 0.06, "wavenumbers_per_cm": [3242, 3230, 3224, 3205, 3196, 3132, 3127, 3118, 3115, 3111, 3105, 3098, 3091, 3073, 3072, 3061, 3031, 3024, 3020, 3002, 2848, 1524, 1507, 1505, 1504, 1484, 1483, 1477, 1475, 1471, 1467, 1467, 1440, 1437, 1413, 1403, 1401, 1392, 1391, 1388, 1373, 1361, 1327, 1287, 1280, 1252, 1230, 1186, 1081, 1078, 1073, 1068, 1057, 1051, 1041, 1037, 1010, 1004, 992, 977, 974, 944, 935, 933, 904, 888, 876, 845, 843, 828, 822, 805, 795, 762, 684, 618, 600, 588, 573, 478, 471, 447, 431, 423, 406, 358, 343, 328, 316, 289, 279, 250, 242, 234, 228, 220, 212, 199, 169, 161, 134, 116, 92, 91, 77, 70, 53, 39, 29, 23, -121]}, "positions_Å": {"saddle 2": "Ti100 -0.40 8.32 15.41; O115 -0.86 9.16 16.77; H116 -2.64 8.60 17.41; Ru118 -2.52 10.85 18.20; C119 -2.26 11.91 20.01; C120 -1.67 12.67 18.93; C121 -1.97 14.09 18.61; C122 -1.05 15.01 19.43; C123 -0.58 11.89 18.42; C124 -0.51 10.69 19.16; C125 -1.53 10.69 20.15; H126 -3.08 12.24 20.63; H127 -1.81 14.28 17.54; H128 -3.01 14.32 18.83; H129 -0.01 14.88 19.12; H130 -1.12 14.77 20.49; H131 -1.33 16.05 19.30; H132 0.06 12.16 17.59; H133 0.15 9.87 18.93; H134 -1.72 9.90 20.86; C135 -3.73 8.50 17.59; C136 -4.29 9.59 18.46; C137 -4.84 9.13 19.78; C138 -4.70 10.86 18.00; C139 -4.16 11.63 16.91; C140 -4.64 13.05 16.79; C141 -3.10 11.17 16.12; H142 -3.86 7.53 18.07; H143 -4.20 8.48 16.61; H144 -4.12 8.50 20.30; H145 -5.74 8.53 19.62; H146 -5.10 9.97 20.43; H147 -5.32 11.43 18.68; H148 -4.95 13.47 17.74; H149 -5.51 13.05 16.12; H150 -3.88 13.69 16.33; H151 -2.99 10.13 15.81; H152 -2.62 11.89 15.46", "the surface after the step": "Ti100 -0.41 8.34 15.30; O102 1.21 11.51 15.68; O115 -0.71 9.53 16.50; Ru118 -0.41 11.33 17.26; C119 -1.93 11.40 18.70; C120 -2.19 12.34 17.64; C121 -3.33 12.33 16.68; C122 -4.47 13.26 17.13; C123 -1.11 13.30 17.65; C124 -0.19 12.95 18.66; C125 -0.67 11.76 19.30; H126 -2.53 10.54 18.95; H127 -2.97 12.65 15.70; H128 -3.70 11.31 16.57; H129 -4.13 14.29 17.20; H130 -4.86 12.96 18.10; H131 -5.29 13.22 16.41; H132 -1.02 14.13 16.96; H133 0.74 13.47 18.89; H134 -0.17 11.21 20.09"}, "notes_on_the_results": {"doubts": ["Another proposed path, which might be lower, came to nothing in DFT. The path has a hump, at which no saddle was found."]}}, {"sort": "exchange of its EtCp with the face's O–H", "equation": "O–H* + Ru(EtCp)(dmpd) → O–Ru(dmpd)* + EtCpH", "reacting_bonds": {"where_the_path's_search_began": "at an OH bonded to one Ti, with that group's own hydrogen", "bonds_to_form": ["H116–C125", "Ru118–O115"], "bonds_to_break": ["O115–H116"], "bonds_free_to_break_or_stay": ["Ru118–C119", "Ru118–C120", "Ru118–C123", "Ru118–C124", "Ru118–C125"]}, "outcome": "One saddle was found on the path.", "values": [{"quantity": "barrier, from the bound molecule to the highest saddle", "eV": {"r²SCAN+rVV10": 1.64, "HSE06-D3(BJ)": 1.85, "optB88-vdW": 1.49, "rev-vdW-DF2": 1.54}, "agreement": "The slab's 4 methods with dispersion span 0.36 eV, or 22% of r²SCAN+rVV10's value."}, {"quantity": "energy of the highest saddle, from the reactants apart", "eV": {"r²SCAN+rVV10": 0.22, "HSE06-D3(BJ)": 0.15, "optB88-vdW": -0.18, "rev-vdW-DF2": 0.27}, "agreement": "The slab's 4 methods with dispersion disagree on the sign, and span 0.45 eV, or 205% of r²SCAN+rVV10's value."}, {"quantity": "reaction energy with all the products on the surface, from the reactants apart", "eV": {"r²SCAN+rVV10": -0.57, "HSE06-D3(BJ)": -0.55, "optB88-vdW": -0.91, "rev-vdW-DF2": -0.49}, "agreement": "The slab's 4 methods with dispersion agree on the sign, and span 0.42 eV, or 74% of r²SCAN+rVV10's value."}, {"quantity": "reaction energy with the by-product in the gas, from the reactants apart"}, {"quantity": "desorption energy of the by-product, which includes the surface's relaxation afterwards, with no barrier searched for", "eV": {"r²SCAN+rVV10": 1.66, "HSE06-D3(BJ)": 1.62, "optB88-vdW": 1.71, "rev-vdW-DF2": 1.59}, "agreement": "The slab's 4 methods with dispersion agree on the sign, and span 0.12 eV, or 7% of r²SCAN+rVV10's value."}], "states": [{"state": "the saddle", "is": "a saddle", "energy_eV": 0.22, "lengths_Å": {"H116–C125": 1.11, "Ru118–O115": 2.98, "O115–H116": 2.03, "Ru118–C119": 2.21, "Ru118–C120": 2.27, "Ru118–C123": 2.22, "Ru118–C124": 2.16, "Ru118–C125": 2.39}, "angles_deg": {"O115–H116–C125": 155, "Ru118–C125–H116": 81, "H116–O115–Ru118": 55, "C119–Ru118–O115": 91, "C120–Ru118–O115": 127, "C123–Ru118–O115": 127, "C124–Ru118–O115": 90, "C125–Ru118–O115": 69}, "imaginary_wavenumber_per_cm": 142, "bonded_neighbours_Å": {"O115": "Ti100 1.66", "H116": "C125 1.11", "Ru118": "10 C at 2.15 to 2.39", "C119": "H126 1.08, C120 1.40, C125 1.51, Ru118 2.21", "C120": "C119 1.40, C123 1.44, C121 1.49, Ru118 2.27", "C123": "H132 1.08, C124 1.40, C120 1.44, Ru118 2.22", "C124": "H133 1.08, C123 1.40, C125 1.51, Ru118 2.16", "C125": "H134 1.10, H116 1.11, C119 1.51, C124 1.51, Ru118 2.39"}, "bader_charges_e": {"O115": -0.99, "H116": 0.13, "Ru118": 0.83, "C119": -0.13, "C120": -0.06, "C123": -0.09, "C124": -0.14, "C125": -0.06}, "gap_eV": {"r²SCAN+rVV10": 2.07, "HSE06-D3(BJ)": 3.15}, "dipole_e_Å": 1.44}, {"state": "the path's end", "is": "a minimum", "energy_eV": -0.57, "lengths_Å": {"Ru118–O115": 2.07, "O115–H116": 2.27, "Ru118–C119": 2.35, "Ru118–C120": 2.29, "Ru118–C123": 2.16, "Ru118–C124": 2.2, "Ru118–C125": 2.75}, "bonded_neighbours_Å": {"O115": "Ti100 1.69, Ru118 2.07", "H116": "C125 1.09", "Ru118": "O115 2.07, 9 C at 2.16 to 2.35", "C119": "H126 1.08, C120 1.40, C125 1.51, Ru118 2.35", "C120": "C119 1.40, C123 1.44, C121 1.49, Ru118 2.29", "C123": "H132 1.08, C124 1.42, C120 1.44, Ru118 2.16", "C124": "H133 1.08, C123 1.42, C125 1.51, Ru118 2.20"}, "bader_charges_e": {"O115": -1.0, "H116": 0.06, "Ru118": 0.96, "C119": -0.11, "C120": -0.08, "C123": -0.12, "C124": -0.12, "C125": 0.07}, "gap_eV": {"r²SCAN+rVV10": 1.6, "HSE06-D3(BJ)": 2.61}, "dipole_e_Å": 1.3}, {"state": "the surface after the step", "is": "a minimum", "lengths_Å": {"Ru118–O115": 1.94}, "bonded_neighbours_Å": {"O115": "Ti100 1.73, Ru118 1.94", "Ru118": "O115 1.94, C135 2.05, C141 2.06, C139 2.09, C136 2.18, C138 2.19"}, "bader_charges_e": {"O115": -1.04, "Ru118": 0.92}, "gap_eV": {"r²SCAN+rVV10": 0.59, "HSE06-D3(BJ)": 1.71}, "band_edges_from_the_vacuum_eV": {"r²SCAN+rVV10": {"highest_filled": -4.77, "lowest_empty": -4.19}, "HSE06-D3(BJ)": {"highest_filled": -5.51, "lowest_empty": -3.8}}, "dipole_e_Å": 0.64}]}], "other_sorts_that_were_searched": [{"sort": "scission of its Ru–dmpd bond", "equation": "Ru(EtCp)(dmpd) → Ru(EtCp)* + dmpd*", "outcome": "The potential ranked it behind those above, so DFT didn't follow it."}], "rates": {"about": "Rates are by transition-state theory, from each named method's energies on r²SCAN+rVV10's structures, with a value for each temperature. The spread is the range of the methods' logarithms. rev-vdW-DF2 and optB88-vdW are close kin, so their agreement shows little. Gases are ideal, with their translation, rigid rotation, symmetry number and spin. Calculated vibrations are r²SCAN+rVV10's harmonic ones, of the whole molecule and of the surface's light atoms that it engages. A small imaginary one counts as real, and any under 50 cm⁻¹ is raised to that. Every site is taken to cover 0.2 nm², to match the calculated one, to ignore its neighbours and to trap each molecule that strikes it while it's empty. Desorption follows from that by detailed balance. “At once” marks a constant over kT/h, about 10¹³ s⁻¹, where this theory fails and no spread is given. A reaction's rate is how fast an unreacted site is converted for good, if that were its only reaction. A product can fall back until its by-product leaves, or until a further step uses it up, which is assumed to take a second. Only the time that a site spends unreacted is counted, so a rate can exceed that step's. The rate includes the wait for a molecule, so it can't exceed the collisions, and methods that all reach that limit may still differ on the barrier. Tunnelling, other conformers and a weakly bound molecule's free gliding are left out, so the spread isn't the whole error. These are single steps on an ideal face, and not rates of growth.", "celsius": [150, 250, 350, 450], "gas_pressure_Pa": 10, "log10_collisions_with_a_site_per_second": [4.2, 4.1, 4.1, 4.1], "the_whole_molecule": {"vibrations": "calculated", "entropy_of_adsorption_J_per_mol_K_at_250_C_and_1_bar": -191, "desorption": {"log10_prefactor_per_second_at_250_C": 17.9, "arrhenius_activation_energy_eV_at_250_C": {"r²SCAN+rVV10": 1.29, "rev-vdW-DF2": 1.14, "optB88-vdW": 1.54, "HSE06-D3(BJ)": 1.57}, "log10_rate_constant_per_second": {"r²SCAN+rVV10": [2.5, 5.5, 7.5, 8.9], "rev-vdW-DF2": [4.3, 6.9, 8.7, 9.9], "optB88-vdW": [-0.4, 3.1, 5.4, 7.1], "HSE06-D3(BJ)": [-0.8, 2.8, 5.2, 6.9], "spread": [5.1, 4.1, 3.5, 3.0]}}, "log10_share_of_sites_taken_if_it_did_not_react": {"r²SCAN+rVV10": [0.0, -1.4, -3.4, -4.8], "rev-vdW-DF2": [-0.4, -2.8, -4.6, -5.8], "optB88-vdW": [0.0, 0.0, -1.4, -3.1], "HSE06-D3(BJ)": [0.0, 0.0, -1.1, -2.9], "spread": [0.4, 2.8, 3.5, 2.9]}}, "reactions": [{"equation": "O–H* + Ru(EtCp)(dmpd) → O–Ru(EtCp)* + Hdmpd", "vibrations": "calculated", "over_its_transition_state_from_the_bound_molecule": {"log10_prefactor_per_second_at_250_C": 11.8, "arrhenius_activation_energy_eV_at_250_C": {"r²SCAN+rVV10": 0.8, "rev-vdW-DF2": 0.81, "optB88-vdW": 0.75, "HSE06-D3(BJ)": 0.95}, "log10_rate_constant_per_second": {"r²SCAN+rVV10": [2.3, 4.1, 5.3, 6.2], "rev-vdW-DF2": [2.1, 4.0, 5.2, 6.1], "optB88-vdW": [2.8, 4.5, 5.7, 6.5], "HSE06-D3(BJ)": [0.4, 2.6, 4.1, 5.1], "spread": [2.4, 1.9, 1.6, 1.4]}}, "log10_reverse_rate_constant_per_second": {"r²SCAN+rVV10": [5.0, 6.6, 7.7, 8.5], "rev-vdW-DF2": [5.4, 6.9, 8.0, 8.7], "optB88-vdW": [5.3, 6.9, 7.9, 8.7], "HSE06-D3(BJ)": [6.1, 7.5, 8.5, 9.2], "spread": [1.1, 0.9, 0.8, 0.7]}, "log10_chance_that_a_colliding_molecule_reacts_before_it_leaves": {"r²SCAN+rVV10": [-1.8, -1.7, -2.2, -2.7], "rev-vdW-DF2": [-3.4, -3.1, -3.5, -3.8], "optB88-vdW": [-0.1, -0.1, -0.3, -0.7], "HSE06-D3(BJ)": [-2.1, -1.6, -1.5, -1.9], "spread": [3.3, 3.0, 3.2, 3.1]}, "log10_rate_per_site_per_second_if_it_were_the_only_reaction": {"r²SCAN+rVV10": [0.7, 2.4, 1.9, 1.4], "rev-vdW-DF2": [0.6, 1.0, 0.6, 0.3], "optB88-vdW": [0.1, 3.5, 3.8, 3.3], "HSE06-D3(BJ)": [-2.9, 1.2, 2.6, 2.2], "spread": [3.6, 2.5, 3.2, 3.0]}}, {"equation": "O–H* + Ru(EtCp)(dmpd) → O–Ru(dmpd)* + EtCpH", "vibrations": "calculated", "over_its_transition_state_from_the_bound_molecule": {"log10_prefactor_per_second_at_250_C": 12.1, "log10_rate_constant_per_second": {"r²SCAN+rVV10": [-7.2, -3.5, -1.0, 0.8], "rev-vdW-DF2": [-6.0, -2.5, -0.2, 1.5], "optB88-vdW": [-5.4, -2.1, 0.2, 1.9], "HSE06-D3(BJ)": [-9.7, -5.5, -2.7, -0.6], "spread": [4.3, 3.4, 2.9, 2.5]}}, "log10_rate_per_site_per_second_if_it_were_the_only_reaction": {"r²SCAN+rVV10": [-10.8, -6.8, -5.2, -4.3], "rev-vdW-DF2": [-9.4, -6.8, -5.3, -4.5], "optB88-vdW": [-10.2, -5.0, -2.7, -2.0], "HSE06-D3(BJ)": [-13.8, -7.8, -5.0, -4.0], "spread": [4.4, 2.8, 2.6, 2.5]}}]}, "notes_on_the_results": {"doubts": ["This is one patch of 1.5 nm² of one glass, whose sites differ from each other and from other patches'. It has a hollow about 5 Å deep. In r²SCAN+rVV10 its three water molecules gain 1.35, 1.05 and 0.44 eV in turn, so the last is too weakly bound to stay even in moist air, and the second would probably desorb in a hot, dry reactor."]}, "run_times": ["placing of the adsorbate's starts, by geometry alone: 9 s on 4 vCPUs (Intel Xeon).", "relaxations with a learned potential, and not DFT, 2 runs (152 atoms): 3 to 62 s each on one shared H100.", "anneals by molecular dynamics, and relaxations with a learned potential, and not DFT, 4 runs (133 to 152 atoms): 24 to 93 s each on one shared H100.", "search for poses with the learned potential PET-MAD-S 1.6.0 and D3 (152 atoms): 1,451 s on 16 vCPUs (AMD EPYC).", "r²SCAN+rVV10 relaxation, with the learned potential PET-MAD choosing the steps, 19 runs (117 to 152 atoms): 49 to 535 s each on 16 vCPUs (AMD EPYC, Intel Xeon).", "r²SCAN+rVV10 single point, with a search for lower electronic states, 22 runs (117 to 152 atoms): 99 to 1,457 s each on 16 vCPUs (AMD EPYC, Intel Xeon).", "r²SCAN+rVV10 relaxation of a molecule in the DFT code, with the learned potential PET-MAD choosing the steps (35 atoms): 44 s on 16 vCPUs (AMD EPYC).", "r²SCAN+rVV10 single point of a molecule in the DFT code, with a search for lower electronic states (35 atoms): 50 s on 16 vCPUs (AMD EPYC).", "search for the step's paths with the learned potential PET-MAD and D3(BJ), 3 runs (152 atoms): 4,393 to 16,663 s each on 32 vCPUs (AMD EPYC).", "first guesses at the step's saddles with the learned potential PET-MAD and D3(BJ), 3 runs (152 atoms): 372 to 553 s each on 16 vCPUs (AMD EPYC, Intel Xeon).", "searches for saddles and their ends with a learned potential, and not DFT, 9 runs (152 atoms): 41 to 574 s each on one shared H100.", "turning groups about their bonds, with no energies, 3 runs: 2 s each on 4 vCPUs (AMD EPYC).", "checks of the proposed structures with the learned potential PET-MAD and D3(BJ), 3 runs (152 atoms): 507 to 844 s each on 8 vCPUs (Intel Xeon).", "r²SCAN+rVV10 search for saddles and their ends in the DFT code, with the learned potential PET-MAD choosing the steps, 3 runs (152 atoms): 3,762 to 16,765 s each on 32 vCPUs (Intel Xeon).", "r²SCAN+rVV10 relaxation of a molecule in the DFT code, with the learned potential PET-MAD choosing the steps, 3 runs (17 to 19 atoms): 43 to 105 s each on 8 vCPUs (Intel Xeon).", "r²SCAN+rVV10 single point of a molecule in the DFT code, with a search for lower electronic states, 3 runs (17 to 19 atoms): 71 to 179 s each on 8 vCPUs (Intel Xeon).", "rev-vdW-DF2 single point of a molecule in the DFT code, with a search for lower electronic states (35 atoms): 26 s on 16 vCPUs (AMD EPYC).", "optB88-vdW single point of a molecule in the DFT code, with a search for lower electronic states (35 atoms): 31 s on 16 vCPUs (AMD EPYC).", "HSE06-D3(BJ) single point of a molecule in the DFT code, with a search for lower electronic states (35 atoms): 14 s on one H100.", "rev-vdW-DF2 single point of a molecule in the DFT code, with a search for lower electronic states, 3 runs (17 to 19 atoms): 25 to 74 s each on 8 vCPUs (AMD EPYC, Intel Xeon).", "optB88-vdW single point of a molecule in the DFT code, with a search for lower electronic states, 3 runs (17 to 19 atoms): 41 to 85 s each on 8 vCPUs (Intel Xeon).", "HSE06-D3(BJ) single point of a molecule in the DFT code, with a search for lower electronic states, 3 runs (17 to 19 atoms): 53 to 130 s each on 8 vCPUs (Intel Xeon).", "rev-vdW-DF2 single point, with a search for lower electronic states, 5 runs (117 to 152 atoms): 51 to 282 s each on 16 vCPUs (AMD EPYC, Intel Xeon).", "optB88-vdW single point, with a search for lower electronic states, 5 runs (117 to 152 atoms): 52 to 246 s each on 16 vCPUs (AMD EPYC, Intel Xeon).", "HSE06-D3(BJ) single point, with a search for lower electronic states (117 atoms): 23 s on one H200.", "rev-vdW-DF2 single points on 5 structures in the DFT code, with a search for lower electronic states (152 atoms): 852 s on 16 vCPUs (AMD EPYC).", "optB88-vdW single points on 5 structures in the DFT code, with a search for lower electronic states (152 atoms): 798 s on 16 vCPUs (Intel Xeon).", "HSE06-D3(BJ) single points on 5 structures in the DFT code, with a search for lower electronic states (152 atoms): 3,211 s on 16 vCPUs (AMD EPYC).", "rev-vdW-DF2 single points on 4 structures in the DFT code, with a search for lower electronic states (152 atoms): 347 s on 16 vCPUs (AMD EPYC).", "optB88-vdW single points on 4 structures in the DFT code, with a search for lower electronic states (152 atoms): 363 s on 16 vCPUs (AMD EPYC).", "HSE06-D3(BJ) single points on 4 structures in the DFT code, with a search for lower electronic states (152 atoms): 2,568 s on 16 vCPUs (AMD EPYC).", "search for the lowest product with the learned potential PET-MAD and D3(BJ) (152 atoms): 1,259 s on 16 vCPUs (AMD EPYC).", "r²SCAN+rVV10 search near a path's top in the DFT code, with the learned potential PET-MAD choosing the steps (152 atoms): 340 s on 16 vCPUs (AMD EPYC).", "HSE06-D3(BJ) single point, with a search for lower electronic states, 4 runs (133 to 152 atoms): 626 to 1,407 s each on 16 vCPUs (AMD EPYC, Intel Xeon).", "a run of the DFT code that needed more memory (152 atoms): 4,820 s on 16 vCPUs (Intel Xeon).", "ωB97M-V single point, with a search for lower electronic states (152 atoms): 1,895 s on 32 vCPUs (AMD EPYC).", "r²SCAN+rVV10 force constants by finite differences in the DFT code, 34 runs (35 to 152 atoms): 159 to 2,964 s each on 16 vCPUs (AMD EPYC, Intel Xeon).", "r²SCAN+rVV10 force constants by finite differences in the DFT code, 2 runs (17 to 19 atoms): 493 to 1,776 s each on 8 vCPUs (AMD EPYC, Intel Xeon)."]}